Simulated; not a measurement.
{"formula": "LaNi2Ir3", "space_group": "P6/mmm", "property": "band gap", "method": {"name": "HSE06, without phonons or spin–orbit coupling", "program": "dft", "known_error": "In our tests HSE06 closed several narrow gaps, of up to 0.3 eV, and an optical one of 0.75 eV. A zero can also be false where the real crystal has a lower symmetry."}, "values": {"band_gap_eV": 0.0, "band_gap_with_spin_orbit_eV": null}, "structure": {"cell": {"a": 5.275, "c": 4.034}, "sites": [["La", "1a", 0, 0, 0], ["Ni", "2c", "1/3", "2/3", 0], ["Ir", "3g", 0.5, 0, 0.5]], "relaxed_in": "r²SCAN", "starting_structure": "a calculated one from the Open Quantum Materials Database"}, "ground_state": {"method": "r²SCAN", "program": "dft", "energy_above_hull_meV_per_atom": 0, "band_gap_eV": 0.0, "band_gap_with_spin_orbit_eV": 0.0, "magnetic_order": "none"}, "notes_on_the_results": {"notes": ["HSE06 with spin–orbit coupling wasn't run, since so plain a metal would have no gap with it either."]}, "run_times": {"this_property": ["HSE06 single point with band energies (6 atoms, 175 k-points, bands at 8 k-points): 25 s on 16 vCPUs (AMD EPYC)."]}}